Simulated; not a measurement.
{"material": "ReO₃ on 6H-SiC(000-1)", "family": "contacts to silicon carbide", "design": {"semiconductor": "6H-SiC", "face": "(000-1)", "contact": "ReO3"}, "name": "ReO₃ on 6H-SiC(000-1)", "semiconductor": "6H-SiC", "semiconductor_face": "(000-1)", "contact": "ReO3", "contact_structure": "relaxed from COD 1010031", "contact_space_group": "Pm-3m", "spin": "none, so any magnetic order is left out", "terminating_element": null, "segregated_element": null, "method": "Periodic cells of alternating semiconductor and contact, each with two interfaces and its own orientation of the contact, which takes the strain. The learned potential PET-MAD chose each cell's endings and arrangement. Our DFT code then relaxed all but the semiconductor's middle in r²SCAN (PAW, 480 eV). A barrier joins r²SCAN's Fermi level to the bulk's HSE06 band edges through the electrostatic potential in that middle, with spin–orbit coupling in the valence edge. It is the named face's, and the interface energy is the mean of that face's and the opposite one's. The interface energy is against the bulk semiconductor and the strained contact, whose strain energy is the learned potential's, at the chemical potentials given, which are in the middle of any range that is left free, and against the pure element for any added atoms. That with no reservoir has each cell at the potentials that favour it least, of those that the two crystals allow. A relaxation has settled once its forces are under 0.12 eV/Å and the next step promises under 0.03 eV, or once they are under 0.35 eV/Å and two steps have gained under 0.03 eV.", "check_against_measurements": {"summary": "This method failed its comparison with measurements on such contacts. Against 8 published barriers of cleanly laid or reacted contacts on bare 6H-SiC, it was 0.39 eV off (root mean square), and 0.18 eV too high on average. Seven more, on oxygen-covered 3C-SiC, were 0.71 eV too low. Over all 15, the difference between two contacts was 0.51 eV off, which is worse than the 0.41 eV of predicting none, and had the right sign in only 12 of 23 pairs that differ by 0.2 eV or more. Most compounds, and interface energies, are unchecked. The calculated gaps are 0.11 to 0.14 eV under the measured ones in Hara's thesis (Kyoto University). So these values are this method's, and aren't known to be a real contact's.", "properties": {}}, "notes": ["on this polar face the barrier is rough, as the potential's slope in the semiconductor's middle is followed in a straight line to the face", "every interface is clean and at 0 K; the search lets the outer 3 to 4 Å of each crystal mix, which for a reactive metal can take up most or all of the contact, as that may be only 11 Å thick", "the search is short and can miss the lowest arrangement, and the barriers have no image lowering or band bending", "the k-mesh is shifted to leave out the zone's centre, so states at a band's very edge aren't sampled; a negative barrier means that the Fermi level lies in the band, and its size is rough", "VASP supplied the band edges' small steps from the k-mesh to the true extrema, and the spin–orbit shift", "the search could add or remove outer atoms, so the element that meets the contact needn't be the one that usually ends this face"], "caution": "Some of these results are doubtful; see the notes after them.", "electron_barrier_eV": 1.48, "hole_barrier_eV": 1.43, "hse06_band_gap_eV": 2.91, "interface_energy_J_per_m2": -4.21, "interface_energy_with_no_reservoir_J_per_m2": -1.61, "values_are": "means over the cells", "cells_without_a_result": 0, "barrier_standard_error_eV": 0.64, "barrier_standard_error_is": "from these cells' scatter", "chemical_potentials_against_the_elements_eV": {"Si": -0.36, "C": -0.36, "Re": -3.53, "O": -1.18}, "cells": [{"contact_face": "(100)", "contact_strains_percent": [0.6, -3.2], "area_angstrom2": 41.0, "formula": "C40O33Re8Si47", "electron_barrier_eV": 2.12, "hole_barrier_eV": 0.79, "interface_energy_J_per_m2": -4.42, "rough_electron_barrier_at_the_opposite_face_eV": 0.91, "k_mesh": [6, 4, 1], "largest_force_eV_per_angstrom": 0.121, "relaxation_settled": true, "thickest_mixed_layer_angstrom": 2.2, "contact_atoms": 41, "contact_atoms_over_3.6_angstrom_from_the_semiconductors": 15, "structure_from_the_learned_potential": {"lattice_angstrom": [[4.615, 2.664, 0.0], [-6.153, 5.329, 0.0], [1.009, -3.07, 35.823]], "species": ["O", "O", "O", "O", "Re", "O", "Re", "Si", "Si", "O", "O", "O", "O", "Si", "Si", "Si", "Si", "Si", "C", "C", "C", "C", "C", "Si", "Si", "Si", "Si", "Si", "C", "C", "C", "C", "C", "Si", "Si", "Si", "Si", "Si", "C", "C", "C", "C", "C", "Si", "Si", "Si", "Si", "Si", "C", "C", "C", "C", "C", "Si", "Si", "Si", "Si", "Si", "C", "C", "C", "C", "C", "Si", "Si", "Si", "Si", "Si", "C", "C", "C", "C", "C", "Si", "Si", "Si", "Si", "Si", "C", "C", "C", "C", "C", "Si", "Si", "Si", "Si", "Si", "C", "C", "C", "C", "C", "Si", "Si", "Si", "O", "O", "O", "O", "O", "O", "Si", "Si", "O", "O", "O", "O", "O", "O", "Re", "Re", "Re", "O", "O", "O", "O", "O", "O", "O", "O", "O", "Re", "Re", "Re", "O", "O", "O"], "cartesian_positions_angstrom": [[2.145, 2.41, -15.22], [-1.583, 3.293, -15.006], [-0.033, 1.042, -14.453], [-1.705, 6.398, -14.135], [3.196, 2.671, -13.785], [0.344, 4.719, -13.618], [-0.912, 2.479, -13.515], [-0.834, 5.716, -12.999], [1.681, 4.27, -12.718], [-1.54, 4.496, -12.057], [-4.716, 4.158, -12.036], [-2.961, 7.12, -12.038], [0.1, 2.068, -11.942], [-4.635, 4.404, -10.402], [-3.067, 7.119, -10.408], [-1.551, 4.446, -10.364], [1.54, 4.432, -10.382], [0.019, 1.816, -10.338], [-4.606, 6.203, -9.816], [3.094, 3.558, -9.774], [-3.079, 3.556, -9.779], [-1.552, 6.214, -9.754], [-0.012, 3.58, -9.723], [-4.609, 6.209, -7.887], [3.079, 3.555, -7.87], [-3.078, 3.552, -7.869], [-1.542, 6.218, -7.861], [-0.001, 3.565, -7.844], [1.541, 2.659, -7.262], [-6.15, 5.332, -7.258], [-3.078, 5.328, -7.253], [-1.54, 2.666, -7.249], [0.0, 5.338, -7.24], [-3.077, 5.329, -5.35], [-1.539, 2.664, -5.348], [0.002, 5.333, -5.343], [0.003, 0.002, -5.352], [1.541, 2.662, -5.353], [1.539, 0.888, -4.725], [-3.075, 3.554, -4.721], [-1.54, 6.219, -4.725], [3.077, 3.552, -4.726], [0.002, 3.552, -4.726], [1.538, 0.888, -2.831], [-3.077, 3.553, -2.831], [-1.538, 6.217, -2.831], [3.077, 3.553, -2.831], [0.0, 3.553, -2.831], [0.0, 1.776, -2.204], [-4.615, 4.441, -2.204], [-3.077, 7.105, -2.204], [1.538, 4.441, -2.204], [-1.538, 4.441, -2.204], [0.0, 1.776, -0.317], [-4.615, 4.441, -0.317], [-3.077, 7.105, -0.317], [1.538, 4.441, -0.317], [-1.538, 4.441, -0.317], [-3.077, 5.329, 0.307], [-1.538, 2.664, 0.307], [0.0, 5.329, 0.307], [0.0, 0.0, 0.307], [1.538, 2.664, 0.307], [-3.077, 5.329, 2.2], [-1.538, 2.664, 2.2], [0.0, 5.329, 2.2], [0.0, 0.0, 2.2], [1.538, 2.664, 2.2], [0.0, 1.776, 2.831], [-4.615, 4.441, 2.831], [-3.077, 7.105, 2.831], [1.538, 4.441, 2.831], [-1.538, 4.441, 2.831], [-0.012, 1.782, 4.737], [-4.604, 4.444, 4.724], [-3.073, 7.099, 4.721], [1.537, 4.438, 4.734], [-1.537, 4.426, 4.74], [1.53, 0.905, 5.328], [-3.088, 3.542, 5.34], [-1.52, 6.215, 5.317], [3.064, 3.533, 5.344], [0.014, 3.553, 5.376], [-1.552, 6.201, 7.214], [-4.6, 6.216, 7.234], [3.058, 3.566, 7.267], [-0.013, 3.533, 7.328], [-3.059, 3.557, 7.312], [-3.074, 5.335, 7.638], [-1.54, 2.65, 7.685], [-1.538, 7.99, 7.78], [-0.012, 5.331, 7.924], [1.537, 2.656, 7.981], [-6.072, 5.31, 9.603], [-0.24, 5.398, 9.751], [1.791, 2.345, 9.855], [-4.705, 6.083, 10.023], [3.232, 3.031, 10.22], [-1.281, 6.516, 10.229], [-0.972, 4.108, 10.415], [1.107, 5.643, 10.654], [0.96, 2.735, 11.214], [-0.372, 3.418, 11.732], [-3.183, 3.045, 12.234], [-1.603, 2.623, 12.413], [0.344, 4.501, 12.853], [-3.429, 4.41, 13.018], [-1.451, 4.387, 14.951], [2.162, 3.518, 14.837], [-5.062, 5.289, 15.018], [-3.254, 4.825, 14.963], [0.351, 3.962, 14.929], [3.927, 3.071, 15.155], [-2.698, 6.679, 14.672], [0.858, 5.721, 15.217], [-0.167, 2.097, 14.64], [-3.22, 5.085, 16.811], [0.433, 3.579, 16.778], [3.832, 3.152, 16.925], [-1.402, 4.416, 18.569], [2.094, 3.533, 19.006], [-5.04, 5.273, 18.801], [-3.243, 4.857, 18.643], [0.358, 3.924, 18.526], [3.932, 3.071, 18.955], [-2.749, 6.632, 18.848], [0.879, 5.706, 18.487], [-0.173, 2.199, 18.948]]}, "structure_relaxed_in_r2scan": {"lattice_angstrom": [[4.615, 2.664, 0.0], [-6.153, 5.329, 0.0], [0.941, -3.043, 35.814]], "species": ["O", "O", "O", "O", "Re", "O", "Re", "Si", "Si", "O", "O", "O", "O", "Si", "Si", "Si", "Si", "Si", "C", "C", "C", "C", "C", "Si", "Si", "Si", "Si", "Si", "C", "C", "C", "C", "C", "Si", "Si", "Si", "Si", "Si", "C", "C", "C", "C", "C", "Si", "Si", "Si", "Si", "Si", "C", "C", "C", "C", "C", "Si", "Si", "Si", "Si", "Si", "C", "C", "C", "C", "C", "Si", "Si", "Si", "Si", "Si", "C", "C", "C", "C", "C", "Si", "Si", "Si", "Si", "Si", "C", "C", "C", "C", "C", "Si", "Si", "Si", "Si", "Si", "C", "C", "C", "C", "C", "Si", "Si", "Si", "O", "O", "O", "O", "O", "O", "Si", "Si", "O", "O", "O", "O", "O", "O", "Re", "Re", "Re", "O", "O", "O", "O", "O", "O", "O", "O", "O", "Re", "Re", "Re", "O", "O", "O"], "cartesian_positions_angstrom": [[2.125, 2.383, -15.161], [-1.578, 3.281, -15.023], [-0.039, 1.075, -14.337], [-1.72, 6.354, -14.146], [3.206, 2.687, -13.76], [0.323, 4.669, -13.604], [-0.937, 2.543, -13.476], [-0.845, 5.7, -12.998], [1.702, 4.236, -12.745], [-1.551, 4.476, -12.054], [-4.704, 4.119, -12.032], [-2.924, 7.103, -12.041], [0.15, 2.099, -11.94], [-4.633, 4.398, -10.4], [-3.063, 7.113, -10.405], [-1.558, 4.438, -10.353], [1.531, 4.425, -10.392], [0.019, 1.816, -10.341], [-4.605, 6.199, -9.821], [3.094, 3.554, -9.78], [-3.084, 3.549, -9.776], [-1.551, 6.209, -9.752], [-0.019, 3.576, -9.717], [-4.61, 6.207, -7.893], [3.081, 3.556, -7.879], [-3.078, 3.551, -7.87], [-1.543, 6.215, -7.863], [-0.003, 3.564, -7.846], [1.543, 2.659, -7.264], [-6.151, 5.33, -7.257], [-3.079, 5.327, -7.249], [-1.542, 2.664, -7.245], [-0.0, 5.338, -7.238], [-3.077, 5.328, -5.35], [-1.541, 2.663, -5.348], [-0.001, 5.332, -5.345], [0.003, 0.003, -5.354], [1.541, 2.66, -5.357], [1.54, 0.888, -4.725], [-3.078, 3.553, -4.722], [-1.54, 6.221, -4.725], [3.076, 3.551, -4.727], [0.002, 3.551, -4.727], [1.538, 0.888, -2.831], [-3.077, 3.553, -2.831], [-1.538, 6.217, -2.831], [3.077, 3.553, -2.831], [0.0, 3.553, -2.831], [0.0, 1.776, -2.204], [-4.615, 4.441, -2.204], [-3.077, 7.105, -2.204], [1.538, 4.441, -2.204], [-1.538, 4.441, -2.204], [0.0, 1.776, -0.317], [-4.615, 4.441, -0.317], [-3.077, 7.105, -0.317], [1.538, 4.441, -0.317], [-1.538, 4.441, -0.317], [-3.077, 5.329, 0.307], [-1.538, 2.664, 0.307], [0.0, 5.329, 0.307], [0.0, 0.0, 0.307], [1.538, 2.664, 0.307], [-3.077, 5.329, 2.2], [-1.538, 2.664, 2.2], [0.0, 5.329, 2.2], [0.0, 0.0, 2.2], [1.538, 2.664, 2.2], [0.0, 1.776, 2.831], [-4.615, 4.441, 2.831], [-3.077, 7.105, 2.831], [1.538, 4.441, 2.831], [-1.538, 4.441, 2.831], [-0.016, 1.781, 4.732], [-4.611, 4.452, 4.722], [-3.074, 7.099, 4.716], [1.539, 4.434, 4.73], [-1.532, 4.43, 4.738], [1.529, 0.908, 5.325], [-3.085, 3.548, 5.341], [-1.521, 6.212, 5.318], [3.06, 3.532, 5.34], [0.015, 3.554, 5.377], [-1.549, 6.206, 7.206], [-4.622, 6.218, 7.222], [3.054, 3.548, 7.254], [-0.012, 3.528, 7.313], [-3.074, 3.543, 7.311], [-3.086, 5.331, 7.631], [-1.55, 2.639, 7.693], [-1.546, 7.984, 7.785], [-0.017, 5.325, 7.924], [1.53, 2.651, 7.98], [-6.075, 5.303, 9.603], [-0.245, 5.396, 9.742], [1.796, 2.33, 9.844], [-4.692, 6.061, 10.014], [3.231, 3.021, 10.23], [-1.295, 6.504, 10.226], [-0.978, 4.094, 10.389], [1.1, 5.642, 10.651], [0.945, 2.712, 11.194], [-0.382, 3.408, 11.703], [-3.193, 3.032, 12.23], [-1.605, 2.618, 12.409], [0.331, 4.48, 12.832], [-3.43, 4.404, 13.014], [-1.478, 4.342, 14.97], [2.156, 3.463, 14.773], [-5.123, 5.2, 14.969], [-3.27, 4.766, 14.977], [0.32, 3.908, 14.923], [3.893, 3.014, 15.173], [-2.769, 6.589, 14.814], [0.848, 5.657, 15.13], [-0.18, 2.077, 14.773], [-3.306, 4.937, 16.83], [0.398, 3.637, 16.774], [3.783, 3.097, 16.932], [-1.478, 4.383, 18.612], [2.012, 3.5, 18.981], [-5.103, 5.243, 18.815], [-3.326, 4.83, 18.677], [0.285, 3.896, 18.52], [3.852, 3.042, 18.95], [-2.818, 6.599, 18.831], [0.782, 5.672, 18.598], [-0.244, 2.174, 18.912]]}}, {"contact_face": "(111)", "contact_strains_percent": [0.6, 0.6], "area_angstrom2": 24.6, "formula": "C24O24Re6Si27", "electron_barrier_eV": 0.84, "hole_barrier_eV": 2.06, "interface_energy_J_per_m2": -4.0, "rough_electron_barrier_at_the_opposite_face_eV": 0.34, "k_mesh": [6, 6, 1], "largest_force_eV_per_angstrom": 0.117, "relaxation_settled": true, "thickest_mixed_layer_angstrom": 0.7, "contact_atoms": 30, "contact_atoms_over_3.6_angstrom_from_the_semiconductors": 18, "structure_from_the_learned_potential": {"lattice_angstrom": [[4.615, 2.664, 0.0], [-4.615, 2.664, 0.0], [3.771, 0.304, 38.673]], "species": ["Re", "O", "O", "O", "Re", "O", "Si", "O", "O", "O", "Si", "Si", "Si", "C", "C", "C", "Si", "Si", "Si", "C", "C", "C", "Si", "Si", "Si", "C", "C", "C", "Si", "Si", "Si", "C", "C", "C", "Si", "Si", "Si", "C", "C", "C", "Si", "Si", "Si", "C", "C", "C", "Si", "Si", "Si", "C", "C", "C", "Si", "Si", "Si", "C", "C", "C", "O", "Si", "Si", "O", "O", "O", "O", "Re", "O", "O", "O", "Re", "O", "O", "O", "Re", "O", "O", "O", "Re", "O", "O", "O"], "cartesian_positions_angstrom": [[-2.038, 0.525, -17.884], [-1.393, 1.58, -16.186], [0.913, 3.114, -16.867], [3.098, 1.662, -16.718], [-0.55, 3.109, -15.903], [0.023, 3.559, -14.202], [0.003, 3.559, -12.569], [-1.329, 4.326, -12.02], [1.333, 4.326, -12.019], [-0.003, 2.022, -12.018], [-1.521, 4.435, -10.368], [1.523, 4.435, -10.368], [0.0, 1.799, -10.367], [1.538, 0.891, -9.802], [-1.537, 0.891, -9.801], [0.001, 3.557, -9.702], [-3.076, 3.554, -7.874], [3.077, 3.554, -7.874], [0.0, 3.554, -7.838], [0.0, 0.009, -7.252], [-1.544, 2.662, -7.251], [1.545, 2.662, -7.251], [-1.542, 2.663, -5.347], [0.002, 0.004, -5.347], [1.543, 2.664, -5.347], [1.538, 0.89, -4.721], [-1.536, 0.888, -4.721], [-0.0, 3.552, -4.727], [1.538, 0.888, -2.831], [-1.538, 0.888, -2.831], [0.0, 3.553, -2.831], [0.0, 1.776, -2.204], [1.538, 4.441, -2.204], [-1.538, 4.441, -2.204], [0.0, 1.776, -0.317], [1.538, 4.441, -0.317], [-1.538, 4.441, -0.317], [-1.538, 2.664, 0.307], [0.0, 0.0, 0.307], [1.538, 2.664, 0.307], [-1.538, 2.664, 2.2], [0.0, 0.0, 2.2], [1.538, 2.664, 2.2], [0.0, 1.776, 2.831], [1.538, 4.441, 2.831], [-1.538, 4.441, 2.831], [-0.014, 1.781, 4.712], [1.538, 4.43, 4.726], [-1.525, 4.444, 4.71], [1.541, 0.908, 5.28], [-1.536, 0.873, 5.387], [-0.004, 3.543, 5.377], [1.523, 0.928, 7.115], [-0.034, 3.525, 7.288], [3.057, 3.545, 7.296], [-4.557, 2.664, 7.813], [-1.622, 2.67, 7.84], [1.498, 2.644, 7.969], [-4.073, 2.678, 9.205], [-2.418, 2.643, 9.511], [1.646, 2.63, 9.895], [-2.099, 1.286, 10.325], [-2.123, 3.986, 10.346], [0.356, 2.717, 10.894], [-0.057, 5.112, 11.779], [0.142, 3.611, 12.569], [0.872, 1.949, 13.372], [-1.46, 3.275, 13.217], [1.033, 4.451, 13.9], [-2.866, 3.524, 14.62], [-1.907, 2.35, 15.713], [2.61, 2.326, 15.341], [0.33, 0.921, 15.774], [-1.324, 0.841, 16.67], [-0.738, 4.668, 17.649], [-0.631, 2.005, 18.001], [1.623, 3.418, 17.528], [0.211, 3.5, 18.748], [1.184, 2.353, 19.924], [-3.561, 2.325, 19.562], [-1.186, 3.576, 20.068]]}, "structure_relaxed_in_r2scan": {"lattice_angstrom": [[4.615, 2.664, 0.0], [-4.615, 2.664, 0.0], [3.804, 0.481, 38.878]], "species": ["Re", "O", "O", "O", "Re", "O", "Si", "O", "O", "O", "Si", "Si", "Si", "C", "C", "C", "Si", "Si", "Si", "C", "C", "C", "Si", "Si", "Si", "C", "C", "C", "Si", "Si", "Si", "C", "C", "C", "Si", "Si", "Si", "C", "C", "C", "Si", "Si", "Si", "C", "C", "C", "Si", "Si", "Si", "C", "C", "C", "Si", "Si", "Si", "C", "C", "C", "O", "Si", "Si", "O", "O", "O", "O", "Re", "O", "O", "O", "Re", "O", "O", "O", "Re", "O", "O", "O", "Re", "O", "O", "O"], "cartesian_positions_angstrom": [[-2.06, 0.481, -17.96], [-1.234, 1.652, -16.566], [0.995, 3.24, -16.86], [3.005, 1.712, -16.614], [-0.523, 3.149, -15.96], [0.023, 3.572, -14.197], [0.002, 3.552, -12.596], [-1.324, 4.315, -12.009], [1.324, 4.318, -12.008], [0.001, 2.023, -12.009], [-1.52, 4.429, -10.37], [1.521, 4.429, -10.37], [0.001, 1.798, -10.37], [1.538, 0.887, -9.798], [-1.537, 0.887, -9.799], [-0.0, 3.553, -9.69], [-3.076, 3.554, -7.88], [3.077, 3.552, -7.88], [-0.001, 3.553, -7.838], [0.001, 0.008, -7.245], [-1.545, 2.66, -7.245], [1.544, 2.661, -7.244], [-1.544, 2.662, -5.348], [0.002, 0.004, -5.349], [1.543, 2.664, -5.348], [1.538, 0.89, -4.719], [-1.536, 0.888, -4.719], [-0.001, 3.552, -4.726], [1.538, 0.888, -2.831], [-1.538, 0.888, -2.831], [0.0, 3.553, -2.831], [0.0, 1.776, -2.204], [1.538, 4.441, -2.204], [-1.538, 4.441, -2.204], [0.0, 1.776, -0.317], [1.538, 4.441, -0.317], [-1.538, 4.441, -0.317], [-1.538, 2.664, 0.307], [0.0, 0.0, 0.307], [1.538, 2.664, 0.307], [-1.538, 2.664, 2.2], [0.0, 0.0, 2.2], [1.538, 2.664, 2.2], [0.0, 1.776, 2.831], [1.538, 4.441, 2.831], [-1.538, 4.441, 2.831], [-0.015, 1.78, 4.718], [1.537, 4.431, 4.734], [-1.526, 4.443, 4.714], [1.54, 0.909, 5.282], [-1.538, 0.872, 5.383], [-0.005, 3.542, 5.37], [1.523, 0.937, 7.125], [-0.036, 3.526, 7.29], [3.048, 3.553, 7.305], [-4.558, 2.67, 7.798], [-1.623, 2.678, 7.844], [1.492, 2.65, 7.967], [-4.072, 2.694, 9.181], [-2.406, 2.651, 9.522], [1.622, 2.633, 9.901], [-2.113, 1.288, 10.324], [-2.127, 3.997, 10.348], [0.328, 2.712, 10.874], [0.01, 5.126, 11.709], [0.187, 3.671, 12.571], [0.937, 2.022, 13.34], [-1.393, 3.417, 13.285], [1.06, 4.54, 13.864], [-2.859, 3.608, 14.651], [-1.925, 2.423, 15.715], [2.536, 2.392, 15.473], [0.289, 0.947, 15.729], [-1.312, 0.949, 16.725], [-0.694, 4.844, 17.772], [-0.529, 2.171, 17.914], [1.686, 3.645, 17.676], [0.225, 3.608, 18.834], [1.178, 2.392, 19.927], [-3.654, 2.374, 19.836], [-1.216, 3.524, 20.078]]}}], "notes_on_the_results": {"notes": ["in 1 of its 2 cells the two crystals have mixed, so the interface isn't abrupt: the barrier there is that of the mixed layer found, and not of the contact's own crystal and face, and the interface energy includes the heat of that reaction, as far as this thin cell and short search let it go", "the search could add or remove atoms at the chemical potentials given, as if from a reservoir, and the interface energy includes what that gained; had the two crystals been their only source, with pure elements left over, the same cells would give −1.61 J/m², or less if those elements reacted in turn"]}, "run_times": ["structure search with the learned potential PET-MAD, 2 runs (81 to 128 atoms): 533 to 819 s each on 16 vCPUs (Intel Xeon).", "r²SCAN relaxation in our DFT code, 2 runs (81 to 128 atoms): 196 to 260 s each on 16 vCPUs (Intel Xeon).", "r²SCAN single point in our DFT code (128 atoms): 336 s on 16 vCPUs (Intel Xeon).", "r²SCAN single point in our DFT code (81 atoms): 62 s on 16 vCPUs (Intel Xeon)."]}